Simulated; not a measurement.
{"formula": "Ag2Te", "space_group": "P2_12_12_1", "property": "Seebeck coefficient against doping and temperature", "of": {"carriers": "holes"}, "method": {"name": "Boltzmann equation at a constant relaxation time, on HSE06's bands with spin–orbit coupling, as our own script fitted them to its levels and r²SCAN's", "program": "The DFT code and BoltzTraP2 26.3.1", "known_error": "In our tests on five undoped semimetals at 300 K, it had the wrong sign in two, and missed the measured coefficients by 8 to 79 μV/K, while it gave another, Fe₂VAl, a false gap of about 1 eV. In later tests with the DFT code on ScAs and WSi₂, whose bands overlap by over 1 eV, it had the right signs, and missed their small coefficients by up to 7 μV/K. Our only test on a doped crystal whose bands overlap by over 0.1 eV in r²SCAN was Cu₃SbSe₄, which is really a semiconductor, and there it missed measured coefficients by up to 370 μV/K."}, "notes": ["BoltzTraP2 interpolated the bands from 340 k-points that symmetry leaves distinct, and misses further points near the edges by about 2 meV.", "Each mass is that of one parabolic band with as many holes and the same conductivity or Seebeck coefficient. Those are of the holes alone, and count the undoped crystal's own among them.", "The values without an axis are for grains of all orientations side by side.", "While one sign of carrier conducts, the coefficient depends on how the relaxation time changes with energy, and not on its length. The second set of values has scattering in proportion to the density of states, which in doped crystals missed measurements by more, nearly always falling short, and sometimes had the wrong sign. Among undoped semimetals it had the measured sign in CoSi, NbP, NbAs, TaAs and ScAs, but on r²SCAN's bands not in Fe₂VAl.", "Doping only moves the Fermi level in the static crystal's bands, which is crude at 10²¹ per cm³. Phonon drag and polarons are left out, and whether the crystal can be so doped or so heated isn't calculated.", "The remaining notes are on the crystal's structure and ground state.", "r²SCAN puts Cu's and Ag's filled d levels too high, so such a compound's gap is typically 0.6 to 1.1 eV too narrow, and can close."], "caution": "Some of these results are doubtful; see the notes after them.", "structure": {"cell": {"a": 4.503, "b": 7.761, "c": 7.94}, "sites": [["Ag", "4a", 0.1175, 0.1689, 0.0971], ["Ag", "4a", 0.1177, 0.1386, 0.7329], ["Te", "4a", 0.1021, 0.5352, 0.088]], "relaxed_in": "r²SCAN", "starting_structure": "a calculated one from the Alexandria database"}, "values": {"net_doping_per_cm3": [1e+18, 1e+19, 1e+20, 1e+21], "seebeck_coefficient_microvolt_per_K": {"300 K": [6, 22, 46, 30], "600 K": [-6, 15, 78, 58], "900 K": [-12, 6, 96, 82]}, "seebeck_coefficient_with_scattering_by_density_of_states_microvolt_per_K": {"300 K": [-58, -39, 18, -5], "600 K": [-74, -72, -2, -9], "900 K": [-68, -72, -43, -17]}, "seebeck_coefficient_by_axis_microvolt_per_K": {"a": {"300 K": [2, 21, 44, 37], "600 K": [-12, 10, 76, 72], "900 K": [-17, 1, 96, 100]}, "b": {"300 K": [6, 20, 42, 32], "600 K": [-10, 9, 71, 57], "900 K": [-22, -5, 85, 78]}, "c": {"300 K": [11, 26, 52, 21], "600 K": [6, 28, 89, 46], "900 K": [9, 28, 111, 69]}}, "conductivity_over_relaxation_time_1e18_per_ohm_m_s": {"300 K": [3.3, 3.5, 7.7, 38], "600 K": [4.2, 4.2, 7.8, 37], "900 K": [5.5, 5.4, 7.9, 37]}, "conductivity_over_relaxation_time_by_axis_1e18_per_ohm_m_s": {"a": {"300 K": [2.7, 2.8, 6.6, 32], "600 K": [3.6, 3.6, 6.6, 33], "900 K": [4.7, 4.6, 6.7, 34]}, "b": {"300 K": [4.4, 4.7, 9.5, 41], "600 K": [5.6, 5.6, 9.6, 41], "900 K": [7.2, 7.0, 9.7, 40]}, "c": {"300 K": [2.8, 3.0, 7.2, 39], "600 K": [3.5, 3.6, 7.4, 38], "900 K": [4.5, 4.5, 7.5, 36]}}, "undoped_seebeck_coefficient_microvolt_per_K": {"300 K": 4, "600 K": -9, "900 K": -14}, "undoped_seebeck_coefficient_with_scattering_by_density_of_states_microvolt_per_K": {"300 K": -60, "600 K": -74, "900 K": -68}, "undoped_seebeck_coefficient_by_axis_microvolt_per_K": {"a": {"300 K": -1, "600 K": -15, "900 K": -19}, "b": {"300 K": 4, "600 K": -13, "900 K": -24}, "c": {"300 K": 9, "600 K": 4, "900 K": 7}}, "undoped_conductivity_over_relaxation_time_1e18_per_ohm_m_s": {"300 K": 3.3, "600 K": 4.2, "900 K": 5.5}, "undoped_conductivity_over_relaxation_time_by_axis_1e18_per_ohm_m_s": {"a": {"300 K": 2.7, "600 K": 3.6, "900 K": 4.7}, "b": {"300 K": 4.4, "600 K": 5.6, "900 K": 7.2}, "c": {"300 K": 2.8, "600 K": 3.5, "900 K": 4.5}}, "undoped_carriers_of_each_sign_per_cm3": {"300 K": 1e+19, "600 K": 1.4e+19, "900 K": 2.1e+19}, "fermi_level_below_the_valence_band_top_eV": {"300 K": [0.05, 0.07, 0.22, 0.57], "600 K": [0.03, 0.05, 0.21, 0.56], "900 K": [0.0, 0.02, 0.18, 0.54]}, "conductivity_mass_in_electron_masses": {"300 K": [0.29, 0.31, 0.38, 0.75], "600 K": [0.34, 0.34, 0.4, 0.75], "900 K": [0.38, 0.39, 0.44, 0.77]}, "seebeck_mass_in_electron_masses": {"300 K": [0.28, 0.28, 0.39, 0.99], "600 K": [0.32, 0.32, 0.39, 0.98], "900 K": [0.37, 0.38, 0.44, 0.96]}, "highest_power_factor_over_relaxation_time_1e10_W_per_m_K2_s": {"300 K": 3.3, "600 K": 12, "900 K": 25}, "doping_at_that_power_factor_per_cm3": {"300 K": 1e+21, "600 K": 1e+21, "900 K": 1e+21}, "seebeck_coefficient_at_that_power_factor_microvolt_per_K": {"300 K": 30, "600 K": 58, "900 K": 82}, "with_a_coefficient_of_at_least_100_microvolt_per_K": {"highest_power_factor_over_relaxation_time_1e10_W_per_m_K2_s": {"900 K": 14}, "doping_at_that_power_factor_per_cm3": {"900 K": 3e+20}, "seebeck_coefficient_at_that_power_factor_microvolt_per_K": {"900 K": 100}}, "overlap_of_these_bands_eV": 0.23}, "ground_state": {"method": "r²SCAN", "program": "dft", "energy_above_hull_meV_per_atom": 8, "magnetic_order": "none"}, "notes_on_the_results": {"notes": ["The bands are r²SCAN's, corrected by a fit to HSE06's own levels at 51 k-points. Near the edges the fit misses a point that is left out of it by about 16 meV, on average.", "The bands have an overlap of 0.23 eV, against an overlap of 0.23 eV in r²SCAN with spin–orbit coupling. A narrow gap or an overlap can change much with the method, and these results with it. HSE06 was made self-consistent on a thin k-mesh, which can widen a narrow gap by about 0.05 eV.", "Within 0.3 eV of their top, the valence bands have maxima at a point near k = (0.13, 0, 0) (2 valleys, in one spin–orbit branch). Here k is in the reciprocal axes of the conventional cell. Near the valence band's top the fit misses one of HSE06's own levels by 30 meV, so a valley there may be only the fit's, and the holes' masses and coefficients may be well off. Valleys with a barrier of under 15 meV between them count as one. Where the coupling parts the spins, a valley that is named for a point may lie beside it.", "If the real crystal has a gap, even HSE06 may leave it too narrow or closed, since the structure was relaxed without one, which can move the bonds that set it.", "The undoped crystal's own electrons and holes change the coefficient by 10 μV/K or more up to 10¹⁹ per cm³ at 300 K, up to 10²⁰ at 600 K and up to 10²⁰ at 900 K, and the second set's often at heavier doping and lower temperature too. Those values, of which some even have their sign reversed, hang on the overlap, and on giving electrons and holes the same relaxation time.", "The undoped values hang on the overlap, and the coefficient above all on the assumption that electrons and holes have the same relaxation time. At 300 K the two sets disagree even in its sign, so the bands alone don't settle it.", "The highest power factor is sought among the dopings of 10¹⁷ to 10²¹ per cm³ that give the coefficient the carriers' own sign, and leave the Fermi level within 0.5 eV of the overlap. At 300, 600 and 900 K it is still rising at one of those limits. At 300, 600 and 900 K its coefficient is under 100 μV/K in size, so the carriers' own conduction of heat would leave a poor thermoelectric.", "The remaining notes are on the crystal's structure and ground state.", "The crystal lies 8 meV per atom above another structure of this formula, one from our own calculations in space group P2_1/c."]}, "run_times": {"this_property": ["r²SCAN+SOC single point with band energies, 10 runs (12 atoms, 180 k-points): from 48 s (bands at 4 k-points) to 2.6 min (bands at 60 k-points) on 16 vCPUs (Intel Xeon), summing to 14 min.", "Gaussian-process model of a hybrid's correction to the bands, 4 runs: 2 s each on 4 vCPUs (Intel Xeon), summing to 8 s.", "HSE06+SOC single point with band energies, 6 runs (12 atoms, 16 k-points, light settings): from 2.3 min to 3.9 min (both of those: bands at 6 k-points) on 32 vCPUs (Intel Xeon), summing to 18 min.", "BoltzTraP2, band interpolation and Boltzmann transport (12 atoms, 14 bands, 340 irreducible k-points): 10 s on 4 vCPUs (Intel Xeon).", "BoltzTraP2, band interpolation and search for valleys (12 atoms, 14 bands, 340 irreducible k-points): 7 s on 4 vCPUs (Intel Xeon).", "Together these used 13 vCPU-hours."]}}